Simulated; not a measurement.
{"formula": "BaSrMnCu2As2O2", "space_group": "I4mm", "property": "magnetocrystalline anisotropy and orbital moments", "method": {"name": "r²SCAN with spin–orbit coupling, in the projected form, by second variation, summed by tetrahedra", "program": "dft", "known_error": "On 20 ferromagnetic metals in our tests, given their measured structures and orders, it had the measured easy direction for 16 and the anisotropy constant within a factor of two for 10, but another order can reverse its sign. r²SCAN has no unique form for spins that can tilt. On 60 random magnets with small cells, in the DFT code but with smearing, older PAW data and coarser k-meshes, the spin–orbit part in its multicollinear form, which we trust less, differed from the projected form's by a median of 21%, and had the other sign for 6. In the projected form, second variation came within 10% of self-consistent runs for 56 of the 58 of those that had both."}, "notes": ["These values belong to the calculated collinear order, which may well not be the real one, and another order would have others.", "The anisotropy field is 2K/M, the magnetic hardness is √(K/μ₀M²), and the bound on the energy product is for a coercivity as large as that field.", "The anisotropy is for 0 K, and includes the dipolar energy. We haven't tested the orbital moments against measurements.", "An element's sites are numbered as they come in the structure.", "The remaining notes are on the crystal's structure and ground state.", "r²SCAN can give a metal moments that are too large, or that the real one lacks, and can choose the wrong order."], "structure": {"cell": {"a": 4.087, "c": 18.582}, "sites": [["Ba", "2a", 0, 0, 0], ["Sr", "2a", 0, 0, 0.1901], ["Mn", "2a", 0, 0, 0.6081], ["Cu", "4b", 0, 0.5, 0.338], ["As", "2a", 0, 0, 0.4098], ["As", "2a", 0, 0, 0.7648], ["O", "4b", 0, 0.5, 0.1028]], "relaxed_in": "r²SCAN", "starting_structure": "a calculated one from the Open Quantum Materials Database"}, "values": {"anisotropy_constant_MJ_per_m3": 0.089, "anisotropy_energy_meV_per_magnetic_atom": 0.086, "easy_axis": "c", "direction_is_clear_of_the_k_point_error": true, "anisotropy_field_T": 0.75, "magnetic_hardness_parameter": 1.12, "bound_on_the_energy_product_kJ_per_m3": 18, "spin_magnetisation_T": 0.3, "orbital_moments_μB": {"spins along c": {"Mn": -0.009, "Cu": 0.006, "As2": 0.001}, "spins along a": {"Mn": 0.003, "Cu": 0.003, "As2": 0.004}}}, "ground_state": {"method": "r²SCAN", "program": "dft", "energy_above_hull_meV_per_atom": 15, "magnetic_order": "ferromagnetic"}, "notes_on_the_results": {"notes": ["Spin–orbit coupling is added to the collinear state by second variation. In r²SCAN the spin moments within atomic spheres are Mn 3.65, Cu −0.05, As1 −0.03, As2 −0.04, O 0.04 μB.", "The easy axis is c. Spins at right angles to it, along a, cost 0.086 meV per magnetic atom more, so K = 0.089 MJ/m³, to within about 0.043 from the k-points and how they are summed.", "In meV per magnetic atom, the energy along a less that along c is made of +0.173 from spin–orbit coupling in second variation with smearing, −0.008 from removing the smearing and −0.079 from the dipolar fields between the atoms (without a sample's shape). Half the change in each element's spin–orbit energy is Ba −0.002, Sr −0.002, Mn +0.135, Cu −0.031, As +0.072, O +0.003. That splits what two elements cause together equally between them, and would add up to the first part if second order were exact.", "Orbital moments are means over a site's atoms, projected on orthogonalised (Löwdin) atomic orbitals, in second variation, and positive where parallel to the atom's spin.", "The dipolar part is summed over the spin density of the run without spin–orbit coupling. It leaves out each atom's field on itself, taking an atom to be all the points that lie nearest to it. With touching spheres as the atoms, it would be −0.053 meV per magnetic atom, in place of −0.079.", "In its projected form, r²SCAN sees the spin density only along the direction that is being tested, so a tilt of the spins away from that direction has no exchange field.", "The finest k-mesh has 1,944 points. The directions' energies are summed on it by tetrahedra, which have no smearing but converge more slowly with the k-mesh. The density, the spin and orbital moments and the elements' shares have a Gaussian smearing of 0.1 eV. The PAW data and the cutoff, of 594 eV, are the defaults of the DFT code."]}, "run_times": {"this_property": ["r²SCAN single point (9 atoms, 243 k-points, spin-polarised): 51 s on 4 vCPUs (Intel Xeon).", "NumPy and SciPy, dipolar sum over the spin density: 9 s on 4 vCPUs (Intel Xeon).", "r²SCAN single point with force-theorem magnetic anisotropy, continued from the converged state (9 atoms, 243 k-points, 1,944-point k-mesh for the non-self-consistent bands, spin-polarised): 5.8 min on 4 vCPUs (Intel Xeon).", "Together these used 27 vCPU-minutes."]}}